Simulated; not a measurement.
{"formula": "Y2Ir3PdGe4", "space_group": "P-4m2", "property": "optical response and colour of a metal", "method": {"name": "r²SCAN", "program": "dft", "known_error": "In our tests on 21 metals, its reflectance near 633 nm missed the measured one by 4 percentage points in the median, but by 19 to 28 in copper, TiN and AuAl₂, and in an earlier test by 38 in VN."}, "notes": ["The spectrum is that of independent particles, without local fields or spin–orbit coupling. The free electrons' damping isn't calculated, but taken as 0.1 eV. The transitions between bands are smeared by 0.1 eV, and their lifetimes, which would smooth peaks and dips, are left out.", "A reflectance is a flat surface's at normal incidence, and the colour is that of its mirror reflection in daylight. They and ε are means over polarisations. The film is free-standing and has that mean ε, and the sunlight is AM1.5G. The sphere is far smaller than the wavelength, and a value for a range is a mean over photon energy.", "The lowest plasmon is taken as the first energy at which ε₁ rises through zero with an ε₂ under 2, or under 5 if that zero is sharp. The strongest peak of energy loss can lie far higher. Over 8 eV ε₁ often grazes zero, so the plasmon can be many eV wide, and another zero could have counted. Its energy hasn't been tested against measurement."], "values": {"unscreened_plasma_energy_of_free_electrons_eV": 3.96, "least_unscreened_plasma_energy_over_polarisations_eV": 2.08, "polarisation_of_plasmon_and_onset": "across c", "lowest_plasmon_eV": 18.59, "interband_onset_eV": null, "reflectance_percent": {"450 nm": 40, "550 nm": 50, "633 nm": 56, "650 nm": 58}, "permittivity_at_633_nm": {"ε1": -5.4, "ε2": 13}, "interband_ε2": {"0.5 eV": 49, "0.75 eV": 55, "1 eV": 44, "1.25 eV": 36, "1.5 eV": 24, "2 eV": 12, "3 eV": 9.1, "5 eV": 7.4}, "plasmonic_quality_−ε1/ε2_at_633_nm": 0.42, "colour_CIELAB": {"L*": 76, "a*": 2, "b*": 10, "C*": 11}, "sunlight_absorbed_by_an_opaque_piece_percent": 41, "daylight_through_a_10_nm_film_percent": 36, "width_of_hyperbolic_range_eV": 0.0, "absorption_of_a_small_sphere_in_water_um2_per_um3": {"400 to 700 nm": 22, "700 to 1350 nm": 5.3}, "mean_interband_ε2_from_800_to_2500_nm": 42}, "structure": {"cell": {"a": 4.199, "c": 10.14}, "sites": [["Y", "2g", 0, 0.5, 0.2582], ["Ir", "1a", 0, 0, 0], ["Ir", "2g", 0, 0.5, 0.6283], ["Pd", "1b", 0.5, 0.5, 0], ["Ge", "1c", 0.5, 0.5, 0.5], ["Ge", "1d", 0, 0, 0.5], ["Ge", "2g", 0, 0.5, 0.8645]], "relaxed_in": "r²SCAN", "starting_structure": "a calculated one from the Alexandria database"}, "ground_state": {"method": "r²SCAN", "program": "dft", "energy_above_hull_meV_per_atom": 28, "magnetic_order": "none"}, "notes_on_the_results": {"notes": ["The free electrons' plasma energy is 3.96 eV (4.6 across c and 2.1 along c). The plasmon is given for light polarised across c, where the crystal conducts best. That polarisation's ε₁ first rises through zero at 2.55 eV, but with an ε₂ of 9.9 that is too damped to count as a plasmon. The lowest zero that is sharp, or has little loss, is the plasmon at 18.59 eV.", "For light polarised across c, the ε₂ of the transitions between bands is already over 1 at 0.3 eV, the lowest energy that is looked at, so no onset is given. A clear window, in which it stays under 1 just above the plasmon, is looked for only where the plasmon lies under 5 eV.", "At 633 nm, by axis, ε is −2.8 + 13i across c and −11 + 14i along c. Depending on the polarisation, it reflects 51% across c and 67% along c, a contrast of 15 points by the unrounded values.", "The absorption of a small sphere of it in water has no strong, clear peak between 0.5 and 5 eV, but rises to 49 μm² per μm³ by 5 eV. The sphere's plasmon needs ε₁ near −3.5 and a small ε₂.", "From 6.80 eV to 7.66 eV, ε₁ is negative for one polarisation and positive for another, and that is the widest of several such stretches. But to count as hyperbolic it has to be larger in size than ε₂ in both, and no such range is 0.05 eV wide. Within that stretch it comes nearest at 7.03 eV, where ε is 0.79 + 8.3i across c and −0.65 + 6.7i along c."]}, "run_times": {"this_property": ["r²SCAN single point with independent-particle optics (10 atoms, 384 k-points, 192-point k-mesh for the optics, 160 bands, k·p interpolation between the k-points): 2.0 min on 4 vCPUs (AMD EPYC)."]}}